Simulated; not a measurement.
{"formula": "Na4Cu3FeO8", "space_group": "R-3m", "property": "magnetic ground state among collinear orders", "method": {"name": "r²SCAN+U (U = 2.5 eV on Fe)", "program": "dft", "known_error": "On oxides and halides with a U in our tests, it told rightly whether a magnet has a net moment or is an antiferromagnet in 158 of 184, missed measured ordered moments by 0.3 μB on average, and gave an order to 10 of 11 that really have none. Its competing phases and elements may have used any of our builds. Put on one zero, their energies agreed within 0.13 meV per atom in nine of ten, but about one magnetic run in fifty ended in another state."}, "notes": ["The moments are spins alone, and a site's is that within a sphere whose radius is about 0.4 of its atom's shortest bond.", "A label such as O1 counts that element's sites, in the structure's order."], "caution": "Some of these results are doubtful; see the notes after them.", "values": {"magnetic_order": "antiferromagnetic", "kind_of_order_is_decided_in_this_method": true, "net_moment_μB_per_formula_unit": 0.0, "site_moments_μB": {"Cu": [1.0, -1.0], "Fe": [4.0, -4.0], "O1": [0.48, -0.48], "O2": [0.42, -0.42]}, "list_of_orders": [{"order": "the ground state's order (spins opposed in none of the Cu–Cu pairs at 2.99 Å, none of the Cu–Fe pairs at 2.99 Å and all of the Cu–Cu pairs at 5.55 Å)", "energy_meV_per_magnetic_atom": -2.3}, {"order": "parallel spins", "energy_meV_per_magnetic_atom": 0}, {"order": "spins opposed in 1/3 of the Cu–Cu pairs at 2.99 Å, 1/3 of the Cu–Fe pairs at 2.99 Å and 2/3 of the Cu–Cu pairs at 5.55 Å", "energy_meV_per_magnetic_atom": 21}, {"order": "Cu opposed to Fe (spins opposed in none of the Cu–Cu pairs at 2.99 Å, all of the Cu–Fe pairs at 2.99 Å and none of the Cu–Cu pairs at 5.55 Å)", "energy_meV_per_magnetic_atom": 34}]}, "structure": {"cell": {"a": 5.971, "c": 15.832}, "sites": [["Na", "3a", 0, 0, 0], ["Na", "9e", 0.5, 0, 0], ["Cu", "9d", 0.5, 0, 0.5], ["Fe", "3b", 0, 0, 0.5], ["O", "6c", 0, 0, 0.2325], ["O", "18h", 0.1678, 0.8322, 0.5677]], "relaxed_in": "r²SCAN+U (U = 2.5 eV on Fe)", "starting_structure": "a calculated one, made by putting other elements into a structure from the Materials Project or the Crystallography Open Database and relaxing it with the learned potential PET-OMat"}, "ground_state": {"method": "r²SCAN+U", "program": "dft", "energy_above_hull_meV_per_atom": 38}, "notes_on_the_results": {"notes": ["By their coarse meshes of k-points, the list's energies can be several meV off.", "Spins are parallel out to 5.17 Å, and opposed in all of the Cu–Cu pairs at 5.55 Å and in all of the Cu–Fe pairs at 5.55 Å. The spins form alternating (001) layers, 5.3 Å apart.", "This is the lowest state found from nine collinear starts. The list's distances and energies, per Cu or Fe atom, are from rougher runs with fewer k-points, on the structure relaxed from parallel spins. With the full k-points, and relaxed only where that promised a gain, this state lies 2.3 meV per Cu or Fe atom below parallel spins. Relaxing this order promised next to no gain, so its structure is the one to which the parallel start relaxed. The list leaves out further states, from +21 up.", "The crystal has moments on Cu, which has no U, and in our tests on such compounds the gap in r²SCAN+U was typically a third of HSE06's."]}}